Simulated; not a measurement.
{"formula": "Li6Ac2O5(O2)", "space_group": "P-1", "property": "refractive index and optical absorption", "method": {"name": "r²SCAN by independent particles, moved to HSE06's gap, without excitons, local fields, phonons or spin–orbit coupling", "program": "dft", "known_error": "In our tests on 54 crystals with direct gaps over 1.2 eV, it missed the refractive index measured below the gap by 3% on average, while Abbe numbers were about a quarter too high, and absorption near the edge was often only half the measured."}, "notes": ["Coordinates of k are in the reciprocal axes of the conventional cell.", "The remaining notes are on the crystal's structure and ground state.", "The gap in r²SCAN is typically 20 to 30% too narrow, by our tests."], "caution": "Some of these results are doubtful; see the notes after them.", "structure": {"cell": {"a": 5.379, "b": 5.994, "c": 6.132, "alpha": 85.61, "beta": 84.58, "gamma": 64.44}, "sites": [["Li", "2i", 0.1476, 0.1606, 0.7753], ["Li", "2i", 0.3194, 0.6776, 0.0801], ["Li", "2i", 0.4803, 0.3473, 0.5968], ["Ac", "2i", 0.1112, 0.2594, 0.2596], ["O", "1a", 0, 0, 0], ["O", "2i", 0.1907, 0.6099, 0.3871], ["O", "2i", 0.3014, 0.3832, 0.8936], ["O", "2i", 0.4104, 0.9463, 0.563]], "relaxed_in": "r²SCAN", "starting_structure": "a calculated one from the Open Quantum Materials Database"}, "values": {"refractive_index_at_long_wavelengths": 1.8, "electronic_permittivity": 3.24, "refractive_index_at_589_nm": 1.83, "refractive_index_at_589_nm_by_polarisation": {"at 33° from a": 1.8, "at 14° from c": 1.83, "at 9° from b": 1.85}, "birefringence_at_long_wavelengths": 0.045, "birefringence_at_589_nm": 0.049, "abbe_number": 46, "onset_of_direct_absorption_at_1_per_μm_eV": 5.26, "onset_above_band_gap_eV": 0.17, "onset_of_direct_absorption_at_10_per_μm_eV": 5.91, "direct_absorption_at_589_nm_per_μm": 0, "efficiency_of_an_ideal_solar_cell_0.5_μm_thick_by_direct_absorption_percent": 0.0}, "ground_state": {"method": "r²SCAN", "program": "dft", "energy_above_hull_meV_per_atom": 40, "magnetic_order": "none"}, "notes_on_the_results": {"notes": ["Every transition is moved up by 1.31 eV, which makes the least direct gap 5.26 eV, as in HSE06. The band gap in HSE06 is 5.09 eV, and without phonons nothing is absorbed between the two.", "The transition across r²SCAN's least direct gap, at a point near k = (0.14, 0.32, −0.38), is weak: its Kane energy 2|p|²/m is 0.46 eV, as a mean over polarisations. The first transition at that point whose mean Kane energy is 1 eV or more lies 2.79 eV higher.", "Some polarisation reaches 1 per μm at 5.26 eV, and at 5.50 eV all of them do, a spread of 0.24 eV. The first polarisation lies at 41° from b and the last at 41° from a, 89° apart.", "Up to 12 eV, the mean ε₂, smoothed by 0.1 eV, has peaks of 0.64 at 5.9 eV, 5.2 at 9.3 eV and 6.5 at 11.0 eV.", "Spin–orbit coupling, which is left out, narrows the least direct gap by 0.06 eV, and may move the onsets by as much.", "The onsets share the error of HSE06's gap. In our tests on crystals other than halides to which it gave 4 to 6 eV, HSE06 missed 14 measured band gaps by 0.4 eV on average, nearly always too narrow, and 28 edges of absorption by as much, either way."]}, "run_times": {"this_property": ["HSE06 single point with band energies (15 atoms, 36 k-points, bands at 12 k-points): 22 s on 16 vCPUs (Intel Xeon).", "r²SCAN single point with independent-particle optics, 2 runs (15 atoms, 120 k-points): 9 s (1 k-point for the optics, 49 empty bands) and 2.9 min (65 empty bands, k·p interpolation between the k-points) on 16 vCPUs.", "Together these used 54 vCPU-minutes."]}}